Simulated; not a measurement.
{"formula": "NaCeSiS4", "space_group": "P2_1/m", "property": "effective masses", "method": {"name": "r²SCAN without spin–orbit coupling or phonons, as the bare bands' conductivity masses, averaged over each edge's carriers at 300 K", "program": "The DFT code and BoltzTraP2 26.3.1"}, "notes": ["A carrier's mass is the harmonic mean over directions.", "The distance to the next band is the least at one k-point, among the states within 0.1 eV of the edge.", "The masses are averaged over magnetic domains.", "The moments are held in their order, which a real crystal may have lost at 300 K. Another order, even of nearly the same energy, can halve or double a heavy mass.", "Values are capped at 50 mₑ. A heavier mass is only rough, and the interpolation's noise can make it far too light.", "The remaining notes are on the crystal's structure and ground state.", "r²SCAN leaves the 4f electron of trivalent Ce at the Fermi level, which can make an insulator a metal. A partly filled 4f shell has several states in r²SCAN, and a calculation can end in one that is up to 0.1 eV per atom above the lowest.", "r²SCAN can choose the wrong magnetic order, or give one to a crystal that really has none."], "caution": "Some of these results are doubtful; see the notes after them.", "values": {"electron_mass_mₑ": "over 50", "electron_masses_by_direction_mₑ": {"along a": 21, "along b": "over 50", "normal to the ab plane": "over 50"}, "electron_density_of_states_mass_mₑ": 18, "effective_density_of_conduction_states_at_300_K_per_cm3": 1.9e+21, "distance_to_the_next_conduction_band_of_its_spin_eV": 0.01, "hole_mass_mₑ": "over 50", "hole_masses_by_direction_mₑ": {"at 5° from a": "over 50", "along b": "over 50", "at 5° from the normal to the ab plane": "over 50"}, "hole_density_of_states_mass_mₑ": 23, "effective_density_of_valence_states_at_300_K_per_cm3": 2.8e+21, "distance_to_the_next_valence_band_of_its_spin_eV": 0.03}, "structure": {"cell": {"a": 6.543, "b": 6.549, "c": 8.018, "beta": 105.44}, "sites": [["Na", "2e", 0.2527, 0.25, 0.0589], ["Ce", "2e", 0.2317, 0.25, 0.5559], ["Si", "2e", 0.7737, 0.25, 0.6985], ["S", "2e", 0.5704, 0.25, 0.8606], ["S", "2e", 0.6061, 0.25, 0.4305], ["S", "4f", 0.0139, 0.001, 0.2563]], "relaxed_in": "r²SCAN", "starting_structure": "a calculated one from the Alexandria database"}, "ground_state": {"method": "r²SCAN", "program": "dft", "energy_above_hull_meV_per_atom": 0, "magnetic_order": "antiferromagnetic"}, "notes_on_the_results": {"notes": ["Electrons: 21.4 mₑ along a, 510 along b and 3800 normal to the ab plane, with a harmonic mean of 61. Their density-of-states mass, with all bands and valleys, is 18.2 mₑ. At the edge's own wavevector, the next band of its spin lies 0.06 eV higher. Among the states within 0.1 eV of the edge, that vertical distance falls to about 0.01 eV.", "Holes: 320 mₑ at 5° from a, 990 along b and 1200 at 5° from the normal to the ab plane, with a harmonic mean of 600. Their density-of-states mass, with all bands and valleys, is 23.1 mₑ. At the edge's own wavevector, the next band of its spin lies 0.04 eV lower. Among the states within 0.1 eV of the edge, that vertical distance falls to about 0.03 eV.", "HSE06 puts a band edge in another valley, so the masses may differ from these.", "The gap of these bands, 0.97 eV, is well under HSE06's, 3.45, so their edges may be other states than the real ones, or have other shapes.", "The conduction band may be cerium's 4f, which r²SCAN misplaces.", "The magnetic cell is twice as large as the crystal's primitive cell. That folds the bands, so the next band can be the same one, brought from another wavevector.", "The remaining notes are on the crystal's structure and ground state.", "Beside the open 4f shell of trivalent Ce, the gap in r²SCAN usually opens at the 4f levels, and one of this size was typically a third of HSE06's in our tests."], "on_the_method": {"known_error": "We have no test on magnets or on bands as narrow as its electrons' and holes', whose masses depend strongly on the functional, and whose real carriers often hop as small polarons."}}, "run_times": {"this_property": ["r²SCAN single point with band energies, 4 runs (28 atoms, 63 k-points, spin-polarised): from 80 s (bands at 32 k-points) to 3.0 min (bands at 320 k-points) on 16 vCPUs (Intel Xeon), summing to 8.0 min.", "BoltzTraP2, band interpolation and Boltzmann transport (28 atoms, 16 bands, 42 irreducible k-points): 6 s on 4 vCPUs (AMD EPYC).", "Together these used 2.1 vCPU-hours."]}}